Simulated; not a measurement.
{"material": "PtGe₂ on BeTe(001)", "family": "semiconductors under one contact", "design": {"semiconductor": "BeTe", "face": "(001)", "contact": "PtGe2"}, "name": "PtGe₂ on BeTe(001)", "semiconductor": "BeTe", "semiconductor_face": "(001)", "contact": "PtGe2", "contact_structure": "CaCl₂ type", "contact_space_group": "Pnnm", "spin": "none, so any magnetic order is left out", "terminating_element": null, "segregated_element": null, "method": "Periodic cells of alternating semiconductor and contact, each with two interfaces and its own orientation of the contact, which takes the strain. The learned potential PET-MAD chose each cell's endings and arrangement. Our DFT code then relaxed all but the semiconductor's middle in r²SCAN (PAW, 480 eV). A barrier joins r²SCAN's Fermi level to the bulk's HSE06 band edges through the electrostatic potential in that middle, with spin–orbit coupling in the valence edge. It and the interface energy are means of the cell's two interfaces. The interface energy is against the bulk semiconductor and the strained contact, whose strain energy is the learned potential's, at the chemical potentials given, which are in the middle of any range that is left free, and against the pure element for any added atoms. That with no reservoir has each cell at the potentials that favour it least, of those that the two crystals allow. A relaxation has settled once its forces are under 0.12 eV/Å and the next step promises under 0.03 eV, or once they are under 0.35 eV/Å and two steps have gained under 0.03 eV.", "check_against_measurements": {"summary": "The calculated electron barriers were compared with 84 published values, for cleanly laid metals and a few silicides on 16 semiconductors, and their difference between two semiconductors under one contact was 0.42 eV off (root mean square), or 0.38 eV without two partly finished cases. Diamond, SiC, GaN and ZnO were then set aside, as their barriers had been 0.6 to 1.2 eV off in separate checks of changing the contact, and on the other eleven it was 0.30 eV off, against 0.58 eV for predicting none, with barriers that were 0.16 eV too low on average, and nearly 0.4 eV on ZnS, ZnTe and CdTe. The difference between two contacts on one III–V crystal was worse than predicting none, and so was that between two nitrides or other such compounds on Si or Ge. On Ge, counting a later comparison, six of the seven contacts that were calculated under 0.35 eV measure 0.49 to 0.60. The ordered alloys, InAs, GaSb, AlSb, AlP, BP, BAs, BeTe, CdSe, the polar faces of CdS, compound contacts on any of these but Si and Ge, hole barriers, interface energies and the effect of changing the face are unchecked.", "properties": {"electron barrier": {"bar": "missed, with an error in a change of 0.42 eV, against a bar of 0.40 and 1.50 for predicting no change, once two partly finished cases are counted", "least_change_taken_as_resolved": "0.45 eV"}}, "failed": {"a barrier's change between two contacts on one III–V crystal": "an error in a change of 0.22 eV, against a bar of 0.40 and 0.17 for predicting no change", "a barrier's change between two nitrides or other such compounds on Si or Ge": "an error in a change of 0.36 eV, against a bar of 0.40 and 0.26 for predicting no change"}}, "notes": ["every interface is clean and at 0 K; the search lets the outer 3 to 4 Å of each crystal mix, which for a reactive metal can take up most or all of the contact, as that may be only 11 Å thick", "the search is short and can miss the lowest arrangement, and the barriers have no image lowering or band bending", "the k-mesh is shifted to leave out the zone's centre, so states at a band's very edge aren't sampled; a negative barrier means that the Fermi level lies in the band, and its size is rough", "VASP supplied the band edges' small steps from the k-mesh to the true extrema, and the spin–orbit shift"], "caution": "Some of these results are doubtful; see the notes after them.", "electron_barrier_eV": 1.88, "hole_barrier_eV": 0.53, "hse06_band_gap_eV": 2.41, "interface_energy_J_per_m2": 0.81, "interface_energy_with_no_reservoir_J_per_m2": 1.28, "values_are": "means over the cells", "cells_without_a_result": 0, "barrier_standard_error_eV": 0.14, "barrier_standard_error_is": "from the difference between a cell's two interfaces", "chemical_potentials_against_the_elements_eV": {"Be": -0.47, "Te": -0.47, "Pt": -0.49, "Ge": -0.24}, "cells": [{"contact_face": "(100)", "contact_strains_percent": [6.6, 1.7], "area_angstrom2": 80.1, "formula": "Be40Ge48Pt29Te45", "electron_barrier_eV": 1.97, "hole_barrier_eV": 0.43, "interface_energy_J_per_m2": 0.7, "rough_electron_barriers_at_the_semiconductors_upper_and_lower_faces_from_the_field_in_its_middle_eV": [1.78, 2.16], "k_mesh": [4, 4, 1], "largest_force_eV_per_angstrom": 0.116, "relaxation_settled": true, "thickest_mixed_layer_angstrom": 0.0, "contact_atoms": 77, "contact_atoms_over_3.6_angstrom_from_the_semiconductors": 59, "structure_from_the_learned_potential": {"lattice_angstrom": [[4.002, 8.005, 0.0], [-8.005, 4.002, 0.0], [-4.087, 0.591, 42.297]], "species": ["Pt", "Pt", "Pt", "Pt", "Ge", "Ge", "Ge", "Ge", "Ge", "Ge", "Ge", "Ge", "Pt", "Pt", "Pt", "Pt", "Pt", "Te", "Be", "Te", "Te", "Te", "Te", "Be", "Be", "Be", "Be", "Te", "Te", "Te", "Te", "Te", "Be", "Be", "Be", "Be", "Be", "Te", "Te", "Te", "Te", "Te", "Be", "Be", "Be", "Be", "Be", "Te", "Te", "Te", "Te", "Te", "Be", "Be", "Be", "Be", "Be", "Te", "Te", "Te", "Te", "Te", "Be", "Be", "Be", "Be", "Be", "Te", "Te", "Te", "Te", "Te", "Be", "Be", "Be", "Be", "Be", "Te", "Te", "Te", "Te", "Te", "Be", "Be", "Be", "Be", "Be", "Te", "Te", "Te", "Te", "Te", "Be", "Be", "Be", "Be", "Be", "Te", "Te", "Te", "Te", "Te", "Pt", "Pt", "Pt", "Pt", "Ge", "Ge", "Ge", "Ge", "Ge", "Ge", "Ge", "Ge", "Pt", "Pt", "Pt", "Pt", "Ge", "Ge", "Ge", "Ge", "Ge", "Ge", "Ge", "Ge", "Pt", "Pt", "Pt", "Pt", "Ge", "Ge", "Ge", "Ge", "Ge", "Ge", "Ge", "Ge", "Pt", "Pt", "Pt", "Pt", "Ge", "Ge", "Ge", "Ge", "Ge", "Ge", "Ge", "Ge", "Pt", "Pt", "Pt", "Pt", "Ge", "Ge", "Ge", "Ge", "Ge", "Ge", "Ge", "Ge"], "cartesian_positions_angstrom": [[-4.998, 4.627, -15.704], [-3.821, 11.731, -15.696], [-1.519, 5.789, -15.691], [1.305, 6.785, -15.588], [-3.13, 9.445, -14.917], [-0.956, 3.534, -14.812], [1.99, 4.528, -14.728], [-4.031, 2.446, -14.727], [-3.547, 6.028, -14.299], [-6.614, 5.154, -13.878], [-0.534, 7.168, -13.856], [2.546, 8.095, -13.805], [-1.498, 9.271, -13.157], [-2.205, 2.324, -13.114], [-4.18, 8.08, -13.114], [0.705, 3.38, -13.013], [-4.718, 4.022, -12.706], [-4.395, 10.361, -11.747], [-6.449, 3.768, -11.152], [-0.056, 5.66, -11.571], [-4.051, 6.145, -11.181], [0.057, 9.956, -11.1], [0.131, 1.845, -10.922], [1.882, 6.084, -10.046], [-1.944, 5.961, -9.94], [-1.938, 2.002, -9.679], [-5.896, 6.145, -9.583], [-1.983, 8.019, -8.622], [1.94, 7.953, -8.457], [-1.976, 4.037, -8.438], [2.04, 4.193, -8.436], [-6.0, 3.968, -8.55], [-3.892, 8.022, -7.113], [-0.11, 7.975, -7.094], [-3.992, 11.98, -7.103], [0.028, 4.043, -7.029], [-4.008, 3.984, -7.077], [-0.007, 9.99, -5.666], [-4.014, 6.006, -5.677], [-3.977, 10.005, -5.654], [0.006, 1.994, -5.678], [-0.01, 6.019, -5.622], [2.001, 6.004, -4.245], [-2.001, 2.001, -4.245], [-2.001, 6.004, -4.245], [-2.001, 10.006, -4.245], [-6.004, 6.004, -4.245], [2.001, 8.005, -2.83], [-2.001, 4.002, -2.83], [-2.001, 8.005, -2.83], [-6.004, 4.002, -2.83], [-6.004, 8.005, -2.83], [-4.002, 8.005, -1.415], [0.0, 0.0, -1.415], [0.0, 4.002, -1.415], [0.0, 8.005, -1.415], [-4.002, 4.002, -1.415], [-4.002, 10.006, 0.0], [0.0, 2.001, 0.0], [0.0, 6.004, 0.0], [0.0, 10.006, 0.0], [-4.002, 6.004, 0.0], [-2.001, 6.004, 1.415], [-2.001, 10.006, 1.415], [-6.004, 6.004, 1.415], [2.001, 6.004, 1.415], [-2.001, 2.001, 1.415], [-2.001, 8.005, 2.83], [-6.004, 4.002, 2.83], [-6.004, 8.005, 2.83], [2.001, 8.005, 2.83], [-2.001, 4.002, 2.83], [0.0, 4.002, 4.245], [0.0, 8.005, 4.245], [-4.002, 4.002, 4.245], [-4.002, 8.005, 4.245], [4.002, 8.005, 4.245], [0.005, 6.002, 5.647], [0.001, 10.012, 5.657], [-3.996, 6.004, 5.674], [-4.013, 9.999, 5.669], [-0.007, 2.0, 5.658], [-6.013, 6.025, 7.072], [-2.002, 9.996, 7.067], [-1.975, 5.983, 7.076], [-2.007, 1.999, 7.08], [1.98, 6.016, 7.084], [-6.043, 4.007, 8.466], [-1.939, 7.981, 8.481], [1.96, 4.025, 8.51], [-1.961, 3.982, 8.52], [1.972, 8.015, 8.517], [-4.017, 3.927, 9.822], [-3.965, 8.008, 9.811], [-0.048, 0.071, 9.934], [0.016, 7.946, 10.005], [0.003, 3.958, 10.045], [-4.159, 5.981, 11.106], [-3.895, 10.019, 11.178], [-4.013, 2.038, 11.326], [0.003, 5.944, 11.481], [-0.017, 1.939, 11.518], [-2.242, 6.287, 12.955], [-2.018, 10.379, 13.148], [2.284, 5.514, 13.072], [-2.142, 2.25, 13.232], [-4.752, 7.166, 13.55], [-6.837, 4.663, 13.819], [1.952, 7.824, 13.853], [-1.362, 8.135, 14.166], [-1.52, 4.364, 14.326], [-3.811, 9.644, 14.687], [-4.11, 2.695, 14.698], [0.915, 4.478, 14.827], [-0.706, 1.136, 15.49], [-6.027, 6.292, 15.555], [-3.208, 7.291, 15.614], [0.476, 8.468, 15.746], [0.851, 6.161, 16.627], [-2.202, 5.181, 16.58], [-4.117, 11.054, 16.688], [-4.93, 4.212, 16.522], [-4.81, 7.578, 17.459], [0.282, 2.568, 17.427], [-1.598, 8.576, 17.228], [-2.372, 1.691, 17.533], [2.534, 5.8, 18.425], [-0.422, 4.839, 18.351], [-2.195, 10.862, 18.234], [-3.281, 3.862, 18.442], [1.952, 8.042, 19.394], [-1.098, 7.084, 19.234], [-7.029, 5.021, 19.292], [-4.125, 6.046, 19.348], [1.326, 4.501, 20.203], [-1.536, 3.537, 20.236], [-3.529, 9.587, 20.051], [-4.581, 2.539, 20.161], [0.107, 8.321, 21.093], [-2.826, 7.378, 21.046], [-0.756, 1.326, 21.136], [-5.888, 6.315, 21.152], [0.841, 6.104, 22.069], [-2.089, 5.175, 22.035], [-4.041, 11.104, 22.024], [-5.128, 4.105, 22.068], [-4.575, 7.634, 22.859], [0.403, 2.573, 23.011], [-1.635, 8.653, 22.898], [-2.607, 1.62, 22.845], [2.677, 5.833, 23.796], [-0.385, 4.795, 23.888], [-2.345, 10.851, 23.915], [-3.313, 3.84, 23.797], [1.835, 8.011, 24.714], [-1.119, 7.047, 24.777], [-7.085, 5.05, 24.971], [-3.959, 6.084, 24.755], [1.47, 4.513, 25.556], [-1.652, 3.54, 25.668], [-3.586, 9.517, 25.62], [-4.535, 2.556, 25.617]]}, "structure_relaxed_in_r2scan": {"lattice_angstrom": [[4.002, 8.005, 0.0], [-8.005, 4.002, 0.0], [-4.083, 0.579, 42.277]], "species": ["Pt", "Pt", "Pt", "Pt", "Ge", "Ge", "Ge", "Ge", "Ge", "Ge", "Ge", "Ge", "Pt", "Pt", "Pt", "Pt", "Pt", "Te", "Be", "Te", "Te", "Te", "Te", "Be", "Be", "Be", "Be", "Te", "Te", "Te", "Te", "Te", "Be", "Be", "Be", "Be", "Be", "Te", "Te", "Te", "Te", "Te", "Be", "Be", "Be", "Be", "Be", "Te", "Te", "Te", "Te", "Te", "Be", "Be", "Be", "Be", "Be", "Te", "Te", "Te", "Te", "Te", "Be", "Be", "Be", "Be", "Be", "Te", "Te", "Te", "Te", "Te", "Be", "Be", "Be", "Be", "Be", "Te", "Te", "Te", "Te", "Te", "Be", "Be", "Be", "Be", "Be", "Te", "Te", "Te", "Te", "Te", "Be", "Be", "Be", "Be", "Be", "Te", "Te", "Te", "Te", "Te", "Pt", "Pt", "Pt", "Pt", "Ge", "Ge", "Ge", "Ge", "Ge", "Ge", "Ge", "Ge", "Pt", "Pt", "Pt", "Pt", "Ge", "Ge", "Ge", "Ge", "Ge", "Ge", "Ge", "Ge", "Pt", "Pt", "Pt", "Pt", "Ge", "Ge", "Ge", "Ge", "Ge", "Ge", "Ge", "Ge", "Pt", "Pt", "Pt", "Pt", "Ge", "Ge", "Ge", "Ge", "Ge", "Ge", "Ge", "Ge", "Pt", "Pt", "Pt", "Pt", "Ge", "Ge", "Ge", "Ge", "Ge", "Ge", "Ge", "Ge"], "cartesian_positions_angstrom": [[-5.038, 4.643, -15.705], [-3.844, 11.699, -15.694], [-1.497, 5.78, -15.693], [1.323, 6.764, -15.568], [-3.091, 9.404, -14.915], [-0.97, 3.517, -14.769], [2.005, 4.492, -14.707], [-4.058, 2.483, -14.774], [-3.518, 5.974, -14.261], [-6.639, 5.125, -13.834], [-0.535, 7.123, -13.818], [2.537, 8.089, -13.775], [-1.416, 9.267, -13.184], [-2.302, 2.304, -13.12], [-4.146, 8.062, -13.122], [0.692, 3.365, -12.989], [-4.682, 4.014, -12.726], [-4.43, 10.31, -11.73], [-6.504, 3.772, -11.281], [-0.088, 5.614, -11.545], [-4.042, 6.14, -11.188], [0.003, 9.963, -11.08], [0.151, 1.855, -10.902], [1.866, 6.06, -10.022], [-1.968, 5.962, -9.908], [-1.937, 2.019, -9.712], [-5.886, 6.138, -9.581], [-1.983, 8.012, -8.587], [1.944, 7.97, -8.476], [-1.987, 4.029, -8.43], [2.037, 4.178, -8.424], [-5.978, 3.972, -8.541], [-3.9, 8.019, -7.093], [-0.089, 7.981, -7.089], [-3.976, 11.996, -7.114], [0.022, 4.04, -7.029], [-4.015, 3.989, -7.062], [-0.006, 9.992, -5.662], [-4.013, 6.008, -5.666], [-3.977, 10.015, -5.661], [0.004, 1.996, -5.677], [-0.005, 6.018, -5.626], [2.001, 6.004, -4.245], [-2.001, 2.001, -4.245], [-2.001, 6.004, -4.245], [-2.001, 10.006, -4.245], [-6.004, 6.004, -4.245], [2.001, 8.005, -2.83], [-2.001, 4.002, -2.83], [-2.001, 8.005, -2.83], [-6.004, 4.002, -2.83], [-6.004, 8.005, -2.83], [-4.002, 8.005, -1.415], [0.0, 0.0, -1.415], [0.0, 4.002, -1.415], [0.0, 8.005, -1.415], [-4.002, 4.002, -1.415], [-4.002, 10.006, 0.0], [0.0, 2.001, 0.0], [0.0, 6.004, 0.0], [0.0, 10.006, 0.0], [-4.002, 6.004, 0.0], [-2.001, 6.004, 1.415], [-2.001, 10.006, 1.415], [-6.004, 6.004, 1.415], [2.001, 6.004, 1.415], [-2.001, 2.001, 1.415], [-2.001, 8.005, 2.83], [-6.004, 4.002, 2.83], [-6.004, 8.005, 2.83], [2.001, 8.005, 2.83], [-2.001, 4.002, 2.83], [0.0, 4.002, 4.245], [0.0, 8.005, 4.245], [-4.002, 4.002, 4.245], [-4.002, 8.005, 4.245], [4.002, 8.005, 4.245], [0.001, 6.005, 5.652], [-0.005, 10.013, 5.663], [-4.0, 6.008, 5.674], [-4.012, 10.001, 5.674], [-0.009, 1.999, 5.662], [-6.014, 6.022, 7.073], [-2.004, 10.001, 7.077], [-1.982, 5.991, 7.074], [-2.012, 1.998, 7.08], [1.979, 6.016, 7.085], [-6.039, 4.015, 8.478], [-1.956, 7.983, 8.493], [1.957, 4.026, 8.506], [-1.972, 3.99, 8.508], [1.967, 8.017, 8.519], [-4.004, 3.955, 9.827], [-3.98, 8.012, 9.815], [-0.054, 0.08, 9.93], [0.002, 7.962, 10.008], [-0.012, 3.991, 10.013], [-4.198, 5.996, 11.129], [-3.905, 10.029, 11.16], [-4.007, 2.061, 11.325], [-0.009, 5.953, 11.474], [-0.033, 1.973, 11.493], [-2.261, 6.266, 12.956], [-2.014, 10.38, 13.119], [2.308, 5.525, 13.067], [-2.152, 2.25, 13.226], [-4.752, 7.186, 13.552], [-6.822, 4.686, 13.79], [2.007, 7.837, 13.825], [-1.344, 8.12, 14.133], [-1.504, 4.342, 14.336], [-3.796, 9.655, 14.685], [-4.132, 2.736, 14.659], [0.942, 4.502, 14.814], [-0.66, 1.143, 15.527], [-6.014, 6.319, 15.558], [-3.204, 7.321, 15.628], [0.51, 8.493, 15.689], [0.829, 6.183, 16.605], [-2.208, 5.191, 16.562], [-4.102, 11.022, 16.737], [-4.92, 4.243, 16.495], [-4.816, 7.559, 17.471], [0.319, 2.544, 17.425], [-1.568, 8.597, 17.181], [-2.37, 1.649, 17.522], [2.477, 5.771, 18.434], [-0.435, 4.839, 18.343], [-2.118, 10.877, 18.208], [-3.259, 3.838, 18.434], [1.928, 8.031, 19.411], [-1.09, 7.116, 19.197], [-7.022, 5.022, 19.287], [-4.143, 6.036, 19.372], [1.305, 4.504, 20.226], [-1.527, 3.53, 20.227], [-3.524, 9.591, 19.976], [-4.568, 2.533, 20.164], [0.088, 8.294, 21.097], [-2.803, 7.365, 21.003], [-0.744, 1.314, 21.128], [-5.912, 6.309, 21.176], [0.856, 6.087, 22.13], [-2.108, 5.143, 22.012], [-4.004, 11.094, 21.978], [-5.154, 4.085, 22.051], [-4.557, 7.62, 22.819], [0.388, 2.541, 23.023], [-1.643, 8.602, 22.903], [-2.602, 1.606, 22.812], [2.767, 5.85, 23.769], [-0.453, 4.747, 23.884], [-2.323, 10.827, 23.911], [-3.349, 3.819, 23.772], [1.831, 8.006, 24.695], [-1.135, 7.009, 24.77], [-7.085, 5.038, 24.974], [-3.964, 6.078, 24.733], [1.479, 4.497, 25.466], [-1.681, 3.502, 25.659], [-3.55, 9.507, 25.631], [-4.54, 2.546, 25.623]]}}, {"contact_face": "(110)", "contact_strains_percent": [0.1, -4.7], "area_angstrom2": 48.1, "formula": "Be24Ge23Pt15Te27", "electron_barrier_eV": 2.08, "hole_barrier_eV": 0.32, "interface_energy_J_per_m2": 0.99, "rough_electron_barriers_at_the_semiconductors_upper_and_lower_faces_from_the_field_in_its_middle_eV": [1.59, 2.58], "k_mesh": [6, 4, 1], "largest_force_eV_per_angstrom": 0.072, "relaxation_settled": true, "thickest_mixed_layer_angstrom": 0.0, "contact_atoms": 38, "contact_atoms_over_3.6_angstrom_from_the_semiconductors": 29, "structure_from_the_learned_potential": {"lattice_angstrom": [[4.002, 4.002, 0.0], [-8.005, 4.002, 0.0], [-1.846, -1.217, 38.837]], "species": ["Ge", "Ge", "Ge", "Ge", "Pt", "Ge", "Pt", "Pt", "Pt", "Be", "Te", "Te", "Te", "Be", "Be", "Te", "Te", "Te", "Be", "Be", "Be", "Te", "Te", "Te", "Be", "Be", "Be", "Te", "Te", "Te", "Be", "Be", "Be", "Te", "Te", "Te", "Be", "Be", "Be", "Te", "Te", "Te", "Be", "Be", "Be", "Te", "Te", "Te", "Be", "Be", "Be", "Te", "Te", "Te", "Be", "Be", "Be", "Te", "Te", "Te", "Ge", "Pt", "Pt", "Ge", "Pt", "Ge", "Ge", "Ge", "Ge", "Ge", "Ge", "Pt", "Pt", "Pt", "Pt", "Ge", "Ge", "Ge", "Ge", "Ge", "Ge", "Ge", "Ge", "Pt", "Pt", "Pt", "Pt", "Ge", "Ge"], "cartesian_positions_angstrom": [[-2.915, 5.021, -15.115], [-4.864, 3.104, -15.109], [0.95, 5.344, -14.942], [-1.054, 3.307, -14.86], [-3.415, 7.284, -14.082], [2.253, 2.401, -13.977], [-1.249, 1.543, -13.211], [0.515, 3.853, -13.016], [-4.919, 4.345, -12.947], [-7.048, 4.241, -12.088], [-4.001, 2.103, -11.482], [-3.918, 6.146, -11.204], [0.142, 2.155, -10.974], [-2.075, 2.046, -9.836], [-1.89, 5.958, -9.843], [1.987, 4.007, -8.53], [-5.966, 4.009, -8.532], [-2.001, 4.013, -8.427], [-7.984, 3.992, -7.149], [0.055, 4.015, -7.072], [-4.051, 4.002, -7.067], [-4.011, 6.013, -5.654], [0.01, 1.992, -5.663], [0.001, 6.005, -5.634], [-2.001, 2.001, -4.245], [-2.001, 6.004, -4.245], [2.001, 2.001, -4.245], [-2.001, 4.002, -2.83], [-6.004, 4.002, -2.83], [2.001, 4.002, -2.83], [0.0, 0.0, -1.415], [0.0, 4.002, -1.415], [-4.002, 4.002, -1.415], [0.0, 2.001, 0.0], [0.0, 6.004, 0.0], [-4.002, 6.004, 0.0], [-2.001, 6.004, 1.415], [2.001, 2.001, 1.415], [-2.001, 2.001, 1.415], [-6.004, 4.002, 2.83], [2.001, 4.002, 2.83], [-2.001, 4.002, 2.83], [0.0, 4.002, 4.245], [-4.002, 4.002, 4.245], [0.0, 0.0, 4.245], [-0.004, 5.999, 5.658], [-4.005, 6.012, 5.661], [-0.001, 1.992, 5.674], [-2.008, 5.998, 7.064], [2.006, 2.011, 7.081], [-2.012, 1.994, 7.074], [-5.936, 3.99, 8.482], [-2.023, 3.997, 8.502], [1.939, 4.012, 8.521], [-7.97, 4.004, 9.768], [-0.106, 4.078, 9.986], [-3.962, 3.872, 9.993], [-3.936, 6.031, 11.141], [-0.127, 1.954, 11.233], [-0.011, 5.946, 11.573], [2.001, 2.565, 12.76], [-2.222, 6.558, 13.095], [-1.845, 1.095, 13.179], [-7.844, 4.07, 14.134], [-5.512, 4.974, 14.545], [-2.998, 4.928, 14.85], [-1.412, 2.933, 14.937], [0.561, 4.57, 15.009], [-4.886, 2.591, 15.206], [-5.274, 6.518, 16.422], [-7.434, 4.452, 16.55], [1.083, 4.086, 17.375], [-0.995, 2.148, 17.335], [-2.921, 5.998, 17.339], [-5.054, 4.082, 17.355], [-0.577, 5.69, 18.254], [-2.67, 3.689, 18.208], [2.553, 4.622, 19.348], [0.515, 2.608, 19.327], [-3.716, 6.829, 19.603], [-5.725, 4.888, 19.629], [-2.566, 3.7, 20.72], [-0.576, 5.707, 20.742], [-4.206, 5.341, 21.64], [-6.218, 3.343, 21.592], [-0.213, 3.353, 21.61], [-2.229, 1.371, 21.644], [2.13, 3.012, 22.576], [0.127, 0.976, 22.439]]}, "structure_relaxed_in_r2scan": {"lattice_angstrom": [[4.002, 4.002, 0.0], [-8.005, 4.002, 0.0], [-1.818, -1.25, 38.817]], "species": ["Ge", "Ge", "Ge", "Ge", "Pt", "Ge", "Pt", "Pt", "Pt", "Be", "Te", "Te", "Te", "Be", "Be", "Te", "Te", "Te", "Be", "Be", "Be", "Te", "Te", "Te", "Be", "Be", "Be", "Te", "Te", "Te", "Be", "Be", "Be", "Te", "Te", "Te", "Be", "Be", "Be", "Te", "Te", "Te", "Be", "Be", "Be", "Te", "Te", "Te", "Be", "Be", "Be", "Te", "Te", "Te", "Be", "Be", "Be", "Te", "Te", "Te", "Ge", "Pt", "Pt", "Ge", "Pt", "Ge", "Ge", "Ge", "Ge", "Ge", "Ge", "Pt", "Pt", "Pt", "Pt", "Ge", "Ge", "Ge", "Ge", "Ge", "Ge", "Ge", "Ge", "Pt", "Pt", "Pt", "Pt", "Ge", "Ge"], "cartesian_positions_angstrom": [[-2.891, 5.067, -15.169], [-4.846, 3.137, -15.092], [0.954, 5.362, -14.912], [-1.046, 3.334, -14.824], [-3.434, 7.306, -14.11], [2.248, 2.368, -13.968], [-1.165, 1.49, -13.226], [0.546, 3.858, -12.986], [-4.942, 4.341, -12.893], [-7.109, 4.246, -12.107], [-4.005, 2.097, -11.462], [-3.919, 6.118, -11.173], [0.138, 2.171, -10.968], [-2.075, 2.065, -9.842], [-1.899, 5.926, -9.844], [1.979, 4.026, -8.534], [-5.969, 3.982, -8.519], [-2.006, 4.003, -8.406], [-7.988, 3.984, -7.14], [0.042, 4.003, -7.06], [-4.051, 3.994, -7.054], [-4.014, 6.01, -5.658], [0.01, 1.983, -5.668], [0.004, 5.998, -5.634], [-2.001, 2.001, -4.245], [-2.001, 6.004, -4.245], [2.001, 2.001, -4.245], [-2.001, 4.002, -2.83], [-6.004, 4.002, -2.83], [2.001, 4.002, -2.83], [0.0, 0.0, -1.415], [0.0, 4.002, -1.415], [-4.002, 4.002, -1.415], [0.0, 2.001, 0.0], [0.0, 6.004, 0.0], [-4.002, 6.004, 0.0], [-2.001, 6.004, 1.415], [2.001, 2.001, 1.415], [-2.001, 2.001, 1.415], [-6.004, 4.002, 2.83], [2.001, 4.002, 2.83], [-2.001, 4.002, 2.83], [0.0, 4.002, 4.245], [-4.002, 4.002, 4.245], [0.0, 0.0, 4.245], [-0.005, 5.999, 5.662], [-4.007, 6.011, 5.667], [-0.004, 1.991, 5.677], [-2.009, 5.992, 7.068], [2.003, 2.004, 7.083], [-2.014, 1.988, 7.076], [-5.946, 3.98, 8.486], [-2.024, 3.99, 8.503], [1.934, 4.006, 8.517], [-7.98, 3.994, 9.768], [-0.103, 4.055, 9.988], [-3.967, 3.868, 9.988], [-3.951, 6.026, 11.139], [-0.133, 1.93, 11.238], [-0.011, 5.938, 11.579], [1.992, 2.569, 12.763], [-2.223, 6.597, 13.054], [-1.852, 1.088, 13.17], [-7.873, 4.053, 14.142], [-5.536, 4.985, 14.575], [-2.998, 4.965, 14.88], [-1.46, 2.917, 14.935], [0.547, 4.58, 14.996], [-4.885, 2.604, 15.181], [-5.254, 6.582, 16.398], [-7.424, 4.507, 16.559], [1.071, 4.102, 17.357], [-1.019, 2.172, 17.331], [-2.91, 6.03, 17.359], [-5.034, 4.116, 17.322], [-0.576, 5.711, 18.246], [-2.669, 3.725, 18.234], [2.565, 4.624, 19.315], [0.518, 2.619, 19.302], [-3.703, 6.844, 19.608], [-5.733, 4.882, 19.625], [-2.564, 3.693, 20.71], [-0.558, 5.692, 20.722], [-4.176, 5.334, 21.629], [-6.196, 3.336, 21.59], [-0.207, 3.342, 21.608], [-2.215, 1.361, 21.623], [2.134, 3.003, 22.521], [0.14, 0.952, 22.434]]}}, {"contact_face": "(110)", "contact_strains_percent": [1.1, -5.6], "area_angstrom2": 96.1, "formula": "Be48Ge49Pt31Te54", "electron_barrier_eV": 1.71, "hole_barrier_eV": 0.7, "interface_energy_J_per_m2": 0.73, "rough_electron_barriers_at_the_semiconductors_upper_and_lower_faces_from_the_field_in_its_middle_eV": [1.88, 1.53], "k_mesh": [4, 2, 1], "largest_force_eV_per_angstrom": 0.084, "relaxation_settled": true, "thickest_mixed_layer_angstrom": 0.0, "contact_atoms": 80, "contact_atoms_over_3.6_angstrom_from_the_semiconductors": 60, "structure_from_the_learned_potential": {"lattice_angstrom": [[8.005, 0.0, 0.0], [0.0, 12.007, 0.0], [-2.981, 1.193, 39.53]], "species": ["Ge", "Ge", "Ge", "Ge", "Ge", "Ge", "Ge", "Ge", "Ge", "Ge", "Ge", "Ge", "Pt", "Pt", "Pt", "Pt", "Pt", "Pt", "Pt", "Pt", "Ge", "Te", "Te", "Te", "Te", "Te", "Te", "Be", "Be", "Be", "Be", "Be", "Be", "Te", "Te", "Te", "Te", "Te", "Te", "Be", "Be", "Be", "Be", "Be", "Be", "Te", "Te", "Te", "Te", "Te", "Te", "Be", "Be", "Be", "Be", "Be", "Be", "Te", "Te", "Te", "Te", "Te", "Te", "Be", "Be", "Be", "Be", "Be", "Be", "Te", "Te", "Te", "Te", "Te", "Te", "Be", "Be", "Be", "Be", "Be", "Be", "Te", "Te", "Te", "Te", "Te", "Te", "Be", "Be", "Be", "Be", "Be", "Be", "Te", "Te", "Te", "Te", "Te", "Te", "Be", "Be", "Be", "Be", "Be", "Be", "Te", "Te", "Te", "Te", "Te", "Te", "Be", "Be", "Be", "Be", "Be", "Be", "Te", "Te", "Te", "Te", "Te", "Te", "Pt", "Pt", "Pt", "Pt", "Pt", "Pt", "Pt", "Ge", "Ge", "Ge", "Ge", "Ge", "Ge", "Ge", "Ge", "Ge", "Ge", "Ge", "Ge", "Ge", "Ge", "Ge", "Ge", "Pt", "Pt", "Pt", "Pt", "Pt", "Pt", "Pt", "Pt", "Ge", "Ge", "Ge", "Ge", "Ge", "Ge", "Ge", "Ge", "Ge", "Ge", "Ge", "Ge", "Ge", "Ge", "Ge", "Ge", "Pt", "Pt", "Pt", "Pt", "Pt", "Pt", "Pt", "Pt", "Ge", "Ge", "Ge", "Ge"], "cartesian_positions_angstrom": [[0.901, 1.922, -15.942], [0.765, 11.016, -16.006], [0.772, 5.045, -15.948], [0.71, 8.02, -15.922], [3.12, 7.968, -15.75], [3.212, 4.991, -15.562], [3.182, 10.947, -15.608], [3.34, 1.954, -15.175], [6.004, 6.661, -14.642], [6.02, 9.464, -14.714], [6.027, 0.428, -14.576], [6.225, 3.533, -14.258], [7.906, 1.671, -13.755], [3.76, 6.622, -13.814], [7.767, 10.898, -13.814], [3.784, 9.327, -13.844], [7.82, 5.361, -13.716], [7.772, 8.158, -13.62], [3.871, 0.078, -13.522], [3.794, 3.783, -13.431], [1.317, 3.584, -13.101], [4.087, 1.906, -11.495], [7.956, 9.979, -11.338], [3.921, 10.152, -11.346], [3.96, 5.826, -11.317], [7.971, 6.256, -11.268], [0.145, 1.956, -11.126], [6.026, 2.048, -9.945], [5.948, 10.032, -9.977], [5.956, 6.016, -9.943], [1.991, 5.979, -9.933], [2.179, 1.933, -9.893], [1.962, 10.007, -9.944], [6.012, 0.021, -8.519], [6.0, 4.021, -8.501], [2.03, 3.975, -8.497], [1.997, 8.0, -8.513], [5.948, 8.03, -8.521], [2.043, 11.971, -8.461], [7.979, 8.008, -7.103], [0.012, 3.988, -7.087], [0.009, 0.006, -7.078], [4.009, 4.018, -7.063], [3.982, 8.014, -7.068], [4.033, 11.993, -7.053], [4.008, 2.002, -5.661], [4.002, 6.014, -5.655], [4.009, 10.0, -5.646], [-0.0, 1.998, -5.66], [-0.001, 6.001, -5.678], [-0.004, 10.004, -5.672], [6.004, 10.006, -4.245], [6.004, 2.001, -4.245], [6.004, 6.004, -4.245], [2.001, 10.006, -4.245], [2.001, 2.001, -4.245], [2.001, 6.004, -4.245], [6.004, 12.007, -2.83], [6.004, 4.002, -2.83], [6.004, 8.005, -2.83], [2.001, 12.007, -2.83], [2.001, 4.002, -2.83], [2.001, 8.005, -2.83], [0.0, 8.005, -1.415], [0.0, 0.0, -1.415], [0.0, 4.002, -1.415], [4.002, 8.005, -1.415], [4.002, 0.0, -1.415], [4.002, 4.002, -1.415], [0.0, 10.006, 0.0], [0.0, 2.001, 0.0], [0.0, 6.004, 0.0], [4.002, 10.006, 0.0], [4.002, 2.001, 0.0], [4.002, 6.004, 0.0], [2.001, 6.004, 1.415], [2.001, 10.006, 1.415], [2.001, 2.001, 1.415], [6.004, 6.004, 1.415], [6.004, 10.006, 1.415], [6.004, 2.001, 1.415], [2.001, 8.005, 2.83], [2.001, 12.007, 2.83], [2.001, 4.002, 2.83], [6.004, 8.005, 2.83], [6.004, 12.007, 2.83], [6.004, 4.002, 2.83], [4.002, 4.002, 4.245], [4.002, 8.005, 4.245], [4.002, 0.0, 4.245], [8.005, 4.002, 4.245], [8.005, 8.005, 4.245], [8.005, 0.0, 4.245], [4.001, 6.006, 5.674], [4.002, 10.005, 5.685], [3.999, 1.997, 5.674], [0.01, 6.007, 5.635], [-0.005, 10.006, 5.653], [7.989, 1.995, 5.642], [6.035, 6.006, 7.05], [1.967, 2.002, 7.058], [1.979, 6.012, 7.081], [1.976, 9.984, 7.088], [6.014, 1.981, 7.089], [6.021, 10.04, 7.1], [1.928, -0.004, 8.469], [6.058, 4.008, 8.461], [1.934, 4.002, 8.476], [6.082, 8.004, 8.468], [1.967, 7.986, 8.547], [6.025, 0.013, 8.577], [4.008, 4.003, 9.719], [4.082, 7.98, 9.784], [3.901, 0.01, 9.84], [7.982, 3.966, 10.018], [0.06, 0.016, 10.072], [7.963, 8.017, 10.071], [3.924, 2.071, 11.142], [3.991, 9.965, 11.161], [4.055, 5.95, 11.157], [7.96, 5.957, 11.51], [0.019, 10.017, 11.515], [0.013, 2.024, 11.514], [5.833, 10.545, 13.102], [5.803, 1.756, 13.093], [5.833, 4.871, 13.091], [2.133, 6.136, 13.089], [2.09, 2.884, 13.102], [2.135, 9.358, 13.113], [5.925, 7.666, 13.27], [3.641, 4.495, 14.049], [3.653, 7.742, 14.083], [3.626, 10.922, 14.141], [3.606, 1.368, 14.152], [6.548, 0.183, 14.82], [6.511, 3.242, 14.905], [6.573, 9.22, 15.032], [6.561, 6.146, 15.073], [0.949, 3.159, 15.272], [1.01, 9.197, 15.292], [0.99, 6.183, 15.258], [0.927, 0.219, 15.525], [3.803, 4.67, 16.455], [3.84, 7.679, 16.494], [3.882, 10.668, 16.542], [3.845, 1.717, 16.538], [5.566, 6.148, 17.345], [5.626, 9.139, 17.346], [5.662, 0.216, 17.276], [5.6, 3.234, 17.317], [1.546, 4.696, 17.285], [1.566, 7.632, 17.282], [1.597, 10.65, 17.348], [1.582, 1.787, 17.392], [7.344, 4.689, 18.295], [7.349, 7.631, 18.248], [7.347, 10.676, 18.228], [7.337, 1.741, 18.265], [2.152, 6.154, 19.312], [2.171, 9.136, 19.263], [2.171, 0.201, 19.279], [2.144, 3.251, 19.388], [4.589, 6.141, 19.68], [4.611, 9.162, 19.634], [4.626, 0.202, 19.599], [4.594, 3.232, 19.653], [7.427, 4.661, 20.748], [7.434, 7.602, 20.689], [7.442, 10.713, 20.673], [7.454, 1.754, 20.718], [1.21, 6.119, 21.674], [1.135, 9.144, 21.522], [1.164, 0.232, 21.599], [1.195, 3.229, 21.782], [5.185, 4.666, 21.71], [5.185, 7.679, 21.606], [5.184, 10.694, 21.573], [5.186, 1.705, 21.583], [2.965, 4.685, 22.776], [2.922, 7.719, 22.455], [2.902, 10.665, 22.369], [2.937, 1.669, 22.526]]}, "structure_relaxed_in_r2scan": {"lattice_angstrom": [[8.005, 0.0, 0.0], [0.0, 12.007, 0.0], [-2.838, 1.174, 39.517]], "species": ["Ge", "Ge", "Ge", "Ge", "Ge", "Ge", "Ge", "Ge", "Ge", "Ge", "Ge", "Ge", "Pt", "Pt", "Pt", "Pt", "Pt", "Pt", "Pt", "Pt", "Ge", "Te", "Te", "Te", "Te", "Te", "Te", "Be", "Be", "Be", "Be", "Be", "Be", "Te", "Te", "Te", "Te", "Te", "Te", "Be", "Be", "Be", "Be", "Be", "Be", "Te", "Te", "Te", "Te", "Te", "Te", "Be", "Be", "Be", "Be", "Be", "Be", "Te", "Te", "Te", "Te", "Te", "Te", "Be", "Be", "Be", "Be", "Be", "Be", "Te", "Te", "Te", "Te", "Te", "Te", "Be", "Be", "Be", "Be", "Be", "Be", "Te", "Te", "Te", "Te", "Te", "Te", "Be", "Be", "Be", "Be", "Be", "Be", "Te", "Te", "Te", "Te", "Te", "Te", "Be", "Be", "Be", "Be", "Be", "Be", "Te", "Te", "Te", "Te", "Te", "Te", "Be", "Be", "Be", "Be", "Be", "Be", "Te", "Te", "Te", "Te", "Te", "Te", "Pt", "Pt", "Pt", "Pt", "Pt", "Pt", "Pt", "Ge", "Ge", "Ge", "Ge", "Ge", "Ge", "Ge", "Ge", "Ge", "Ge", "Ge", "Ge", "Ge", "Ge", "Ge", "Ge", "Pt", "Pt", "Pt", "Pt", "Pt", "Pt", "Pt", "Pt", "Ge", "Ge", "Ge", "Ge", "Ge", "Ge", "Ge", "Ge", "Ge", "Ge", "Ge", "Ge", "Ge", "Ge", "Ge", "Ge", "Pt", "Pt", "Pt", "Pt", "Pt", "Pt", "Pt", "Pt", "Ge", "Ge", "Ge", "Ge"], "cartesian_positions_angstrom": [[0.818, 1.95, -15.955], [0.679, 11.024, -16.029], [0.727, 5.048, -15.925], [0.642, 8.024, -15.898], [3.06, 7.975, -15.726], [3.169, 4.982, -15.519], [3.123, 10.988, -15.589], [3.278, 1.97, -15.092], [5.967, 6.69, -14.578], [6.003, 9.435, -14.723], [5.982, 0.429, -14.549], [6.161, 3.55, -14.246], [7.854, 1.721, -13.749], [3.673, 6.634, -13.784], [7.73, 10.912, -13.82], [3.724, 9.358, -13.842], [7.77, 5.331, -13.7], [7.742, 8.162, -13.545], [3.828, 0.061, -13.424], [3.754, 3.831, -13.317], [1.29, 3.603, -13.002], [4.066, 1.914, -11.464], [7.998, 9.972, -11.368], [3.987, 10.121, -11.357], [4.01, 5.864, -11.314], [8.014, 6.229, -11.267], [0.137, 1.946, -11.112], [6.021, 2.05, -9.935], [6.017, 10.026, -9.974], [6.007, 6.029, -9.925], [2.026, 5.97, -9.92], [2.169, 1.931, -9.872], [2.0, 9.996, -9.957], [6.02, 0.017, -8.526], [6.006, 4.023, -8.504], [2.049, 3.974, -8.491], [2.018, 7.997, -8.517], [5.966, 8.034, -8.516], [2.052, 11.961, -8.47], [7.998, 8.005, -7.108], [0.022, 3.988, -7.093], [0.018, 0.003, -7.088], [4.021, 4.017, -7.06], [3.996, 8.013, -7.069], [4.039, 11.989, -7.061], [4.011, 1.999, -5.665], [4.005, 6.012, -5.656], [4.011, 10.002, -5.651], [0.003, 1.998, -5.669], [0.003, 6.002, -5.684], [0.0, 10.002, -5.678], [6.004, 10.006, -4.245], [6.004, 2.001, -4.245], [6.004, 6.004, -4.245], [2.001, 10.006, -4.245], [2.001, 2.001, -4.245], [2.001, 6.004, -4.245], [6.004, 12.007, -2.83], [6.004, 4.002, -2.83], [6.004, 8.005, -2.83], [2.001, 12.007, -2.83], [2.001, 4.002, -2.83], [2.001, 8.005, -2.83], [0.0, 8.005, -1.415], [0.0, 0.0, -1.415], [0.0, 4.002, -1.415], [4.002, 8.005, -1.415], [4.002, 0.0, -1.415], [4.002, 4.002, -1.415], [0.0, 10.006, 0.0], [0.0, 2.001, 0.0], [0.0, 6.004, 0.0], [4.002, 10.006, 0.0], [4.002, 2.001, 0.0], [4.002, 6.004, 0.0], [2.001, 6.004, 1.415], [2.001, 10.006, 1.415], [2.001, 2.001, 1.415], [6.004, 6.004, 1.415], [6.004, 10.006, 1.415], [6.004, 2.001, 1.415], [2.001, 8.005, 2.83], [2.001, 12.007, 2.83], [2.001, 4.002, 2.83], [6.004, 8.005, 2.83], [6.004, 12.007, 2.83], [6.004, 4.002, 2.83], [4.002, 4.002, 4.245], [4.002, 8.005, 4.245], [4.002, 0.0, 4.245], [8.005, 4.002, 4.245], [8.005, 8.005, 4.245], [8.005, 0.0, 4.245], [3.993, 6.007, 5.673], [3.996, 10.007, 5.684], [3.991, 1.998, 5.67], [0.005, 6.008, 5.638], [-0.006, 10.008, 5.656], [7.984, 1.996, 5.64], [6.026, 6.007, 7.054], [1.96, 2.003, 7.059], [1.974, 6.011, 7.092], [1.974, 9.984, 7.096], [6.004, 1.985, 7.088], [6.015, 10.037, 7.099], [1.924, 0.002, 8.466], [6.032, 4.007, 8.456], [1.921, 3.995, 8.476], [6.065, 8.009, 8.465], [1.964, 7.99, 8.555], [6.015, 0.017, 8.566], [3.987, 4.012, 9.731], [4.079, 7.988, 9.806], [3.902, 0.028, 9.836], [7.955, 3.969, 10.012], [0.042, 0.024, 10.061], [7.948, 8.013, 10.069], [3.898, 2.075, 11.15], [3.97, 9.995, 11.158], [4.049, 5.955, 11.155], [7.929, 5.958, 11.479], [0.004, 10.027, 11.503], [-0.008, 2.026, 11.511], [5.819, 10.58, 13.055], [5.782, 1.706, 13.066], [5.792, 4.846, 13.065], [2.094, 6.153, 13.049], [2.065, 2.891, 13.085], [2.115, 9.354, 13.078], [5.902, 7.688, 13.234], [3.596, 4.516, 14.011], [3.625, 7.74, 14.042], [3.621, 10.923, 14.087], [3.592, 1.38, 14.129], [6.529, 0.173, 14.802], [6.457, 3.226, 14.876], [6.523, 9.246, 15.002], [6.494, 6.142, 15.019], [0.907, 3.207, 15.236], [0.973, 9.129, 15.237], [0.942, 6.19, 15.203], [0.701, 0.204, 15.936], [3.799, 4.695, 16.428], [3.834, 7.696, 16.454], [3.842, 10.667, 16.523], [3.834, 1.683, 16.558], [5.559, 6.187, 17.339], [5.617, 9.148, 17.34], [5.679, 0.153, 17.309], [5.571, 3.252, 17.303], [1.54, 4.771, 17.265], [1.56, 7.587, 17.259], [1.581, 10.427, 17.373], [1.568, 1.978, 17.408], [7.325, 4.701, 18.257], [7.346, 7.64, 18.24], [7.352, 10.626, 18.305], [7.298, 1.763, 18.232], [2.222, 6.166, 19.287], [2.244, 9.036, 19.289], [2.165, 0.197, 19.137], [2.234, 3.334, 19.361], [4.623, 6.151, 19.702], [4.653, 9.151, 19.66], [4.623, 0.183, 19.626], [4.64, 3.241, 19.675], [7.492, 4.676, 20.71], [7.494, 7.581, 20.68], [7.55, 10.69, 20.739], [7.516, 1.768, 20.672], [1.292, 6.085, 21.672], [1.218, 9.049, 21.541], [1.238, 0.315, 21.578], [1.275, 3.259, 21.714], [5.272, 4.684, 21.715], [5.266, 7.652, 21.63], [5.251, 10.665, 21.576], [5.26, 1.717, 21.576], [3.041, 4.674, 22.756], [3.012, 7.7, 22.506], [2.934, 10.668, 22.328], [3.009, 1.706, 22.532]]}}, {"contact_face": "(110)", "contact_strains_percent": [5.6, 0.5], "area_angstrom2": 80.1, "formula": "Be41Ge36Pt22Te45", "electron_barrier_eV": 1.77, "hole_barrier_eV": 0.64, "interface_energy_J_per_m2": 0.83, "rough_electron_barriers_at_the_semiconductors_upper_and_lower_faces_from_the_field_in_its_middle_eV": [1.67, 1.86], "k_mesh": [4, 4, 1], "largest_force_eV_per_angstrom": 0.096, "relaxation_settled": true, "thickest_mixed_layer_angstrom": 0.0, "contact_atoms": 58, "contact_atoms_over_3.6_angstrom_from_the_semiconductors": 39, "structure_from_the_learned_potential": {"lattice_angstrom": [[4.002, 8.005, 0.0], [-8.005, 4.002, 0.0], [-4.204, -2.569, 38.545]], "species": ["Ge", "Ge", "Ge", "Ge", "Ge", "Ge", "Pt", "Ge", "Ge", "Pt", "Pt", "Pt", "Pt", "Ge", "Te", "Te", "Te", "Te", "Te", "Be", "Be", "Be", "Be", "Be", "Te", "Te", "Te", "Te", "Te", "Be", "Be", "Be", "Be", "Be", "Te", "Te", "Te", "Te", "Te", "Be", "Be", "Be", "Be", "Be", "Te", "Te", "Te", "Te", "Te", "Be", "Be", "Be", "Be", "Be", "Te", "Te", "Te", "Te", "Te", "Be", "Be", "Be", "Be", "Be", "Te", "Te", "Te", "Te", "Te", "Be", "Be", "Be", "Be", "Be", "Te", "Te", "Te", "Te", "Te", "Be", "Be", "Be", "Be", "Be", "Te", "Te", "Te", "Te", "Te", "Be", "Be", "Be", "Be", "Be", "Te", "Te", "Te", "Te", "Te", "Be", "Pt", "Ge", "Pt", "Pt", "Ge", "Ge", "Pt", "Pt", "Ge", "Ge", "Ge", "Ge", "Ge", "Ge", "Ge", "Ge", "Ge", "Pt", "Pt", "Pt", "Pt", "Pt", "Pt", "Ge", "Ge", "Ge", "Ge", "Ge", "Ge", "Ge", "Ge", "Ge", "Ge", "Ge", "Ge", "Pt", "Pt", "Pt", "Pt", "Pt", "Pt", "Ge", "Ge", "Ge"], "cartesian_positions_angstrom": [[0.099, 4.384, -15.271], [-5.293, 6.707, -15.166], [-2.582, 5.418, -15.006], [-4.287, 9.092, -14.91], [1.525, 6.463, -14.889], [-1.23, 7.742, -14.834], [-7.198, 5.323, -14.17], [-2.362, 2.136, -14.103], [-5.65, 3.384, -14.068], [-2.483, 9.107, -13.298], [-3.478, 4.063, -13.099], [-0.568, 3.593, -13.103], [0.748, 8.01, -13.081], [3.247, 8.139, -12.684], [-0.013, 5.844, -11.572], [-3.957, 6.228, -11.52], [-4.002, 10.0, -11.263], [-3.957, 2.031, -11.281], [-0.052, 2.071, -11.005], [-2.027, 6.027, -10.089], [1.879, 5.867, -9.999], [-5.816, 6.001, -9.958], [-1.996, 10.066, -9.86], [-2.076, 2.009, -9.708], [-1.982, 7.996, -8.544], [1.96, 7.91, -8.507], [-5.989, 7.973, -8.49], [-5.96, 4.04, -8.478], [-2.021, 4.086, -8.479], [3.994, 7.991, -7.103], [-3.973, 8.013, -7.092], [-0.008, 4.003, -7.082], [-0.016, 7.987, -7.073], [-3.99, 4.029, -7.041], [0.006, 10.002, -5.665], [-4.0, 6.026, -5.646], [-3.992, 10.006, -5.668], [-0.01, 1.99, -5.676], [-0.003, 5.995, -5.652], [2.001, 6.004, -4.245], [-2.001, 2.001, -4.245], [-2.001, 6.004, -4.245], [-2.001, 10.006, -4.245], [-6.004, 6.004, -4.245], [2.001, 8.005, -2.83], [-2.001, 4.002, -2.83], [-2.001, 8.005, -2.83], [-6.004, 4.002, -2.83], [-6.004, 8.005, -2.83], [-4.002, 8.005, -1.415], [0.0, 0.0, -1.415], [0.0, 4.002, -1.415], [0.0, 8.005, -1.415], [-4.002, 4.002, -1.415], [-4.002, 10.006, 0.0], [0.0, 2.001, 0.0], [0.0, 6.004, 0.0], [0.0, 10.006, 0.0], [-4.002, 6.004, 0.0], [-2.001, 6.004, 1.415], [-2.001, 10.006, 1.415], [-6.004, 6.004, 1.415], [2.001, 6.004, 1.415], [-2.001, 2.001, 1.415], [-2.001, 8.005, 2.83], [-6.004, 4.002, 2.83], [-6.004, 8.005, 2.83], [2.001, 8.005, 2.83], [-2.001, 4.002, 2.83], [0.0, 4.002, 4.245], [0.0, 8.005, 4.245], [-4.002, 4.002, 4.245], [-4.002, 8.005, 4.245], [4.002, 8.005, 4.245], [0.007, 6.004, 5.664], [-0.002, 10.002, 5.662], [-4.007, 6.0, 5.654], [-4.012, 10.005, 5.664], [0.003, 2.002, 5.665], [-2.004, 5.993, 7.053], [-2.011, 10.02, 7.069], [-2.003, 1.986, 7.074], [-5.997, 6.016, 7.082], [1.998, 6.003, 7.097], [-2.037, 7.996, 8.443], [-2.016, 3.99, 8.491], [-5.984, 4.02, 8.512], [2.057, 8.006, 8.518], [1.961, 3.997, 8.535], [-0.022, 7.991, 9.797], [-4.009, 8.029, 9.903], [-3.982, 4.034, 9.936], [-0.081, 3.866, 9.96], [-7.932, 4.065, 9.987], [-0.094, 5.968, 11.17], [0.031, 9.952, 11.23], [-3.849, 10.039, 11.324], [-4.122, 6.062, 11.346], [-0.072, 1.948, 11.555], [-6.041, 6.727, 12.685], [-2.09, 6.485, 12.954], [1.932, 6.232, 13.006], [1.758, 8.929, 13.106], [-1.849, 9.944, 13.197], [-0.3, 7.949, 14.06], [-3.31, 8.194, 14.21], [-5.772, 8.11, 14.434], [-0.205, 5.469, 14.613], [-3.761, 2.448, 14.76], [-2.665, 4.94, 14.904], [-6.587, 3.554, 14.919], [-0.81, 0.741, 15.029], [-5.31, 5.767, 15.343], [0.01, 3.113, 15.378], [-2.47, 8.175, 16.562], [-5.1, 9.477, 16.556], [0.28, 6.804, 16.658], [-2.859, 10.625, 17.276], [2.493, 7.921, 17.288], [-0.196, 9.288, 17.104], [-3.508, 5.881, 17.201], [-6.198, 7.209, 17.28], [-0.866, 4.587, 17.322], [-4.601, 3.672, 17.992], [-7.299, 5.019, 18.119], [-1.989, 2.365, 18.002], [-4.511, 7.212, 19.155], [0.815, 4.558, 19.184], [-1.87, 5.967, 19.143], [-3.42, 9.533, 19.466], [1.932, 6.877, 19.542], [-0.716, 8.265, 19.406], [-4.566, 3.758, 20.549], [-7.264, 5.054, 20.665], [-1.98, 2.43, 20.559], [-5.024, 6.129, 21.388], [0.25, 3.455, 21.376], [-2.321, 4.916, 21.381], [-1.725, 9.599, 21.336], [-4.357, 10.866, 21.435], [0.9, 8.266, 21.413], [-2.802, 7.351, 22.02], [-5.449, 8.571, 22.066], [-0.097, 5.945, 22.172]]}, "structure_relaxed_in_r2scan": {"lattice_angstrom": [[4.002, 8.005, 0.0], [-8.005, 4.002, 0.0], [-4.185, -2.612, 38.554]], "species": ["Ge", "Ge", "Ge", "Ge", "Ge", "Ge", "Pt", "Ge", "Ge", "Pt", "Pt", "Pt", "Pt", "Ge", "Te", "Te", "Te", "Te", "Te", "Be", "Be", "Be", "Be", "Be", "Te", "Te", "Te", "Te", "Te", "Be", "Be", "Be", "Be", "Be", "Te", "Te", "Te", "Te", "Te", "Be", "Be", "Be", "Be", "Be", "Te", "Te", "Te", "Te", "Te", "Be", "Be", "Be", "Be", "Be", "Te", "Te", "Te", "Te", "Te", "Be", "Be", "Be", "Be", "Be", "Te", "Te", "Te", "Te", "Te", "Be", "Be", "Be", "Be", "Be", "Te", "Te", "Te", "Te", "Te", "Be", "Be", "Be", "Be", "Be", "Te", "Te", "Te", "Te", "Te", "Be", "Be", "Be", "Be", "Be", "Te", "Te", "Te", "Te", "Te", "Be", "Pt", "Ge", "Pt", "Pt", "Ge", "Ge", "Pt", "Pt", "Ge", "Ge", "Ge", "Ge", "Ge", "Ge", "Ge", "Ge", "Ge", "Pt", "Pt", "Pt", "Pt", "Pt", "Pt", "Ge", "Ge", "Ge", "Ge", "Ge", "Ge", "Ge", "Ge", "Ge", "Ge", "Ge", "Ge", "Pt", "Pt", "Pt", "Pt", "Pt", "Pt", "Ge", "Ge", "Ge"], "cartesian_positions_angstrom": [[0.003, 4.435, -15.284], [-5.35, 6.715, -15.158], [-2.649, 5.418, -15.059], [-4.32, 9.122, -14.928], [1.459, 6.51, -14.895], [-1.206, 7.791, -14.846], [-7.221, 5.262, -14.139], [-2.328, 2.16, -14.092], [-5.624, 3.379, -14.085], [-2.504, 9.141, -13.322], [-3.475, 4.08, -13.116], [-0.522, 3.584, -13.094], [0.735, 8.043, -13.056], [3.223, 8.072, -12.676], [-0.007, 5.847, -11.553], [-3.969, 6.205, -11.458], [-3.999, 9.942, -11.232], [-3.939, 2.037, -11.271], [-0.02, 2.036, -11.02], [-2.018, 6.022, -10.061], [1.878, 5.876, -9.971], [-5.82, 5.988, -9.916], [-1.977, 10.051, -9.866], [-2.058, 2.018, -9.731], [-1.975, 7.993, -8.534], [1.97, 7.923, -8.506], [-5.99, 7.976, -8.472], [-5.96, 4.02, -8.463], [-2.006, 4.073, -8.472], [3.998, 7.988, -7.096], [-3.971, 8.01, -7.09], [-0.004, 3.998, -7.072], [-0.007, 7.986, -7.074], [-3.983, 4.021, -7.042], [0.006, 9.999, -5.661], [-3.999, 6.021, -5.647], [-3.993, 10.004, -5.665], [-0.008, 1.988, -5.67], [0.0, 5.996, -5.65], [2.001, 6.004, -4.245], [-2.001, 2.001, -4.245], [-2.001, 6.004, -4.245], [-2.001, 10.006, -4.245], [-6.004, 6.004, -4.245], [2.001, 8.005, -2.83], [-2.001, 4.002, -2.83], [-2.001, 8.005, -2.83], [-6.004, 4.002, -2.83], [-6.004, 8.005, -2.83], [-4.002, 8.005, -1.415], [0.0, 0.0, -1.415], [0.0, 4.002, -1.415], [0.0, 8.005, -1.415], [-4.002, 4.002, -1.415], [-4.002, 10.006, 0.0], [0.0, 2.001, 0.0], [0.0, 6.004, 0.0], [0.0, 10.006, 0.0], [-4.002, 6.004, 0.0], [-2.001, 6.004, 1.415], [-2.001, 10.006, 1.415], [-6.004, 6.004, 1.415], [2.001, 6.004, 1.415], [-2.001, 2.001, 1.415], [-2.001, 8.005, 2.83], [-6.004, 4.002, 2.83], [-6.004, 8.005, 2.83], [2.001, 8.005, 2.83], [-2.001, 4.002, 2.83], [0.0, 4.002, 4.245], [0.0, 8.005, 4.245], [-4.002, 4.002, 4.245], [-4.002, 8.005, 4.245], [4.002, 8.005, 4.245], [0.006, 6.007, 5.664], [-0.004, 10.005, 5.663], [-4.006, 6.002, 5.654], [-4.011, 10.009, 5.666], [0.005, 2.004, 5.665], [-2.003, 6.001, 7.053], [-2.01, 10.024, 7.074], [-2.002, 1.991, 7.071], [-5.995, 6.013, 7.084], [1.999, 6.006, 7.098], [-2.039, 8.006, 8.445], [-2.014, 4.001, 8.478], [-5.979, 4.026, 8.517], [2.05, 8.014, 8.509], [1.967, 3.995, 8.526], [-0.026, 8.019, 9.794], [-4.011, 8.031, 9.905], [-3.966, 4.038, 9.934], [-0.075, 3.89, 9.944], [-7.936, 4.066, 9.979], [-0.101, 5.996, 11.144], [0.037, 9.971, 11.226], [-3.877, 10.038, 11.322], [-4.095, 6.072, 11.363], [-0.055, 1.974, 11.533], [-6.041, 6.691, 12.721], [-2.054, 6.494, 12.967], [1.902, 6.226, 13.019], [1.796, 8.955, 13.058], [-1.877, 9.944, 13.156], [-0.268, 7.981, 13.984], [-3.308, 8.214, 14.2], [-5.763, 8.113, 14.43], [-0.164, 5.464, 14.621], [-3.812, 2.424, 14.753], [-2.616, 4.946, 14.926], [-6.561, 3.545, 14.924], [-0.781, 0.699, 14.984], [-5.336, 5.768, 15.37], [0.042, 3.093, 15.367], [-2.491, 8.166, 16.566], [-5.07, 9.466, 16.565], [0.251, 6.798, 16.652], [-2.847, 10.615, 17.288], [2.462, 7.873, 17.254], [-0.205, 9.271, 17.138], [-3.518, 5.867, 17.182], [-6.22, 7.204, 17.3], [-0.884, 4.548, 17.312], [-4.61, 3.674, 17.98], [-7.32, 4.988, 18.126], [-1.982, 2.315, 17.992], [-4.519, 7.208, 19.143], [0.788, 4.57, 19.178], [-1.886, 5.954, 19.121], [-3.435, 9.539, 19.48], [1.916, 6.858, 19.538], [-0.739, 8.246, 19.423], [-4.576, 3.74, 20.54], [-7.268, 5.066, 20.672], [-1.963, 2.448, 20.57], [-5.007, 6.107, 21.378], [0.244, 3.476, 21.375], [-2.325, 4.919, 21.377], [-1.739, 9.573, 21.308], [-4.393, 10.884, 21.436], [0.912, 8.266, 21.412], [-2.788, 7.344, 22.038], [-5.46, 8.56, 22.045], [-0.121, 5.95, 22.187]]}}], "notes_on_the_results": {"notes": ["in cells 1, 2, 3 and 4 the two interfaces together are rich in the semiconductor's anions, as the search could choose among a face's endings and add atoms; a real contact with fewer to draw on could have another barrier", "at hole barriers under 0.00 eV the Fermi level is inside r²SCAN's own valence band, whose holes may hold the barrier up", "the search could add or remove atoms at the chemical potentials given, as if from a reservoir, and the interface energy includes what that gained; had the two crystals been their only source, with pure elements left over, the same cells would give 1.28 J/m², or less if those elements reacted in turn"]}, "run_times": ["structure search with the learned potential PET-MAD, 5 runs (89 to 182 atoms): 453 to 734 s each on 16 vCPUs (AMD EPYC, Intel Xeon).", "r²SCAN relaxation in our DFT code, 4 runs (89 to 182 atoms): 99 to 416 s each on 16 vCPUs (AMD EPYC).", "r²SCAN single point in our DFT code (162 atoms): 388 s on 60 vCPUs (AMD EPYC).", "r²SCAN single point in our DFT code, 2 runs (89 to 144 atoms): 159 to 217 s each on 16 vCPUs (AMD EPYC, Intel Xeon).", "r²SCAN single point in our DFT code (182 atoms): 153 s on 60 vCPUs (Intel Xeon)."]}